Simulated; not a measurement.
{"formula": "LaF3", "space_group": "Pmmn", "property": "effective masses", "method": {"name": "r²SCAN without spin–orbit coupling or phonons, as the bare bands' conductivity masses, averaged over each edge's carriers at 300 K", "program": "The DFT code and BoltzTraP2 26.3.1"}, "notes": ["A carrier's mass is the harmonic mean over directions.", "The distance to the next band is the least at one k-point, among the states within 0.1 eV of the edge.", "A density-of-states mass gives the effective density of states at 300 K, and can lie under the conductivity mass where a band isn't parabolic.", "The remaining notes are on the crystal's structure and ground state.", "The gap of a halide in r²SCAN is typically 25 to 35% too narrow, by our tests."], "caution": "Some of these results are doubtful; see the notes after them.", "values": {"electron_mass_mₑ": 6.8, "electron_masses_by_direction_mₑ": {"along a": 4.9, "along b": 7.3, "along c": 9.9}, "electron_density_of_states_mass_mₑ": 6.0, "effective_density_of_conduction_states_at_300_K_per_cm3": 3.7e+20, "conduction_bottom_at": "Γ", "distance_to_the_next_conduction_band_eV": 0.18, "hole_mass_mₑ": 3.8, "hole_masses_by_direction_mₑ": {"along c": 2.1, "along b": 5.6, "along a": 7.7}, "hole_density_of_states_mass_mₑ": 5.7, "effective_density_of_valence_states_at_300_K_per_cm3": 3.4e+20, "valence_top_at": "Γ", "distance_to_the_next_valence_band_eV": 0.06}, "structure": {"origin_choice": 2, "cell": {"a": 4.149, "b": 5.262, "c": 4.642}, "sites": [["La", "2a", 0.25, 0.25, 0.224], ["F", "2b", 0.25, 0.75, 0.116], ["F", "4e", 0.25, 0.0031, 0.6715]], "relaxed_in": "r²SCAN", "starting_structure": "a calculated one from the Materials Project"}, "ground_state": {"method": "r²SCAN", "program": "dft", "energy_above_hull_meV_per_atom": 95, "magnetic_order": "none"}, "notes_on_the_results": {"notes": ["The remaining notes are on the crystal's structure and ground state.", "The crystal lies 95 meV per atom above another structure of this formula, a measured one (COD 9017319) in space group P-3c1."], "on_the_method": {"known_error": "We have no test on bands as narrow as its electrons' and holes', whose masses depend strongly on the functional, and whose real carriers often hop as small polarons."}}, "run_times": {"this_property": ["r²SCAN single point with band energies, 4 runs (8 atoms, 96 k-points): from 6 s (bands at 1 k-point) to 13 s (bands at 274 k-points) on 4 vCPUs (AMD EPYC), summing to 39 s.", "r²SCAN single point with band energies, 2 runs (8 atoms, 96 k-points, bands at 320 k-points): 6 to 9 s each on 16 vCPUs (AMD EPYC).", "BoltzTraP2, band interpolation and Boltzmann transport (8 atoms, 17 bands, 528 irreducible k-points): 15 s on 4 vCPUs (AMD EPYC).", "Together these used 7.6 vCPU-minutes."]}}